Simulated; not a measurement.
{"formula": "Cs3CrO4", "space_group": "C2", "property": "orbital make-up of the electronic states", "method": {"name": "r²SCAN+U (U = 1 eV on Cr), with Löwdin's projections of the states", "program": "our DFT code", "known_error": "In our tests on eleven compounds of Cr to Ni, VASP's U, which acts on other orbitals than our DFT code's, gave the d states 1 to 9 points more of the valence edge, in one made the lowest empty state another band's, and moved the d states' centre up by up to 0.4 eV and the anion's p down by up to 0.6 in the five where those were compared, while another choice of orbitals often changes a share by 10 to 60% of itself."}, "notes": ["Our DFT code projects the states on free atoms' orbitals, made orthogonal by Löwdin's method, and our own script averages over energy, so counts and shares are approximate.", "A shell's centre is the mean energy of the middle 80% of its filled states, over all its element's atoms, and its marks are the means around their 10% and 90% points. Its count includes its share of the bonds, so a formally empty shell has one too.", "What a shell has below the lowest energy that is counted, as in the 2s bands of N, O and F, is left out, so its count can be short.", "Energies are from the valence-band top, and states are counted down to −12 eV, or −17 for Cs 5p. A shell may have gaps between its marks, so its centre is a mean and needn't be a level. Weight in a distant band can pull a mark far out, and the centre too.", "The U lowers the filled states of the shell that it acts on and raises the empty ones, so these figures depend on its size.", "The shares of the highest filled and the lowest empty state are means over any states that are degenerate with them. Those within 0.3 eV can differ, since a flatter band nearby can outweigh that state.", "The rest of the states lies in shells that aren't named, such as most elements' outer s, or in no orbital, as between the atoms. Most metals' empty p shells aren't projected on, so their neighbours' counts and shares take in part of that weight.", "The empty d shell of Cs isn't projected on, so the other atoms' shares take in part of that weight.", "These states are calculated without spin–orbit coupling, which would split Cs 5p.", "The remaining notes are on the crystal's structure and ground state.", "r²SCAN+U can choose the wrong magnetic order, or give one to a crystal that really has none.", "With a U, an order of the d orbitals can distort a crystal far more than it really does."], "caution": "The crystal's structure or ground state is in some doubt; see the notes after the results.", "structure": {"cell": {"a": 10.853, "b": 6.745, "c": 6.333, "beta": 125.19}, "sites": [["Cs", "2a", 0, 0, 0], ["Cs", "4c", 0.239, 0.4921, 0.244], ["Cr", "2b", 0, 0.5378, 0.5], ["O", "4c", 0.0036, 0.6841, 0.7234], ["O", "4c", 0.1607, 0.4003, 0.6439]], "relaxed_in": "r²SCAN+U (U = 1 eV on Cr)", "starting_structure": "a calculated one from the Alexandria database"}, "values": {"filled_shells": {"Cs 5p": {"electrons_per_atom": 5.9, "centre_eV": -9.57, "lower_mark_eV": -10.2, "upper_mark_eV": -8.9}, "Cr 3d": {"electrons_per_atom": 4.0, "centre_eV": -4.94, "lower_mark_eV": -5.5, "upper_mark_eV": -1.9}, "O 2p": {"electrons_per_atom": 5.0, "centre_eV": -3.86, "lower_mark_eV": -5.3, "upper_mark_eV": -2.6}}, "shares_within_0.3_eV_of_the_valence_band_top_percent": {"O 2p": 46, "Cr 3d": 45, "the rest": 9}, "shares_within_0.3_eV_of_the_conduction_band_bottom_percent": {"Cr 3d": 53, "O 2p": 37, "the rest": 10}, "shares_of_the_highest_filled_state_percent": {"O 2p": 49, "Cr 3d": 44, "the rest": 7}, "shares_of_the_lowest_empty_state_percent": {"Cr 3d": 53, "O 2p": 34, "the rest": 13}, "other_spins_edge_below_the_valence_band_top_eV": 2.44, "other_spins_edge_above_the_conduction_band_bottom_eV": 0.8, "top_and_bottom_have_opposite_spins": false}, "ground_state": {"method": "r²SCAN+U", "program": "our DFT code", "energy_above_hull_meV_per_atom": 33, "magnetic_order": "ferromagnetic", "kind_of_order_is_decided_in_this_method": false}, "notes_on_the_results": {"notes": ["The highest energy at which Cs 5p holds most of the states is −9.02 eV, and the next band begins 3.35 eV above that.", "The remaining notes are on the crystal's structure and ground state.", "The crystal's relaxation began in space group Imm2 with 8 atoms in the primitive cell, and didn't keep that symmetry.", "The crystal lies 33 meV per atom above another structure of this formula, one built by analogy with a form of Cs₃VO₄, in space group Pnma.", "The magnetic order is undecided, since the lowest states are too close to rank with confidence.", "The gap depends on the order: in r²SCAN+U and on the same k-points, another state, with opposed spins and no net moment, has a gap that is 0.09 eV wider.", "The electrons with a U may settle in several states, and this is the lowest that a search found in this cell.", "In our tests on oxides of tetravalent or pentavalent Cr, so narrow a gap in r²SCAN with a U was typically a quarter of HSE06's. So it may be several times too narrow, though the only one that we could set against measurement was too wide."]}, "run_times": {"this_property": ["Our DFT code, r²SCAN+U single point with density of states (8 atoms, 6×6×6 k-mesh, 11×11×11 k-mesh for the density of states, spin-polarised): 67 s on 16 vCPUs (AMD EPYC)."]}}